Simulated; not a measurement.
{"material": "amorphous B₅₄Al₂₆Ca₂₀ oxide", "family": "silicate glasses and oxynitrides", "design": {"base": "B", "second": "Al", "second_percent": 26, "third": "Ca", "third_percent": 20, "fourth": null, "fourth_percent": 0, "nitrogen": 0}, "nominal_atomic_percent": {"Al": 10.83, "B": 22.5, "Ca": 8.33, "O": 58.33}, "method": "One cell of this glass, which learned potentials quenched from the melt and DFT then relaxed. One cell's values scatter about the glass's. Springs kept the hot anions from pairing. So fast a quench leaves more disorder than a real glass has, and the composition may really crystallise or unmix. VASP then calculated the cells in r²SCAN+rVV10 at one k-point, without spin. A cell counts as relaxed if no force is over 0.15 eV/Å. A learned potential proposes how the ions follow a strain or a field, and directions in which it slides are pinned. That can leave one cell's modulus a fifth too high. The moduli are Voigt's averages, an upper bound. Neighbours are counted within 1.32 times the cation's usual distance to its three nearest anions, and their means are over the cations. The mean bond length averages each kind of bond's median. The formation energy is from the elements' crystals and molecules, whose runs had their own cutoff and k-meshes, with no correction. The electrons' responses are plain r²SCAN's. The spectrum is of independent electrons on a finer mesh, with the empty bands raised by HSE06's shift. Tauc's line is fitted where α is 30,000 to 200,000 per cm, and no gap is given where it ends well below the cells' lowest transitions. The index is at 633 nm, from ε∞ in a finite field, with that spectrum's dispersion.", "check_against_measurements": {"summary": "Against measurements on dense films and bulk glasses of oxides and oxynitrides, this method's mean error, and its root-mean-square error in a change, were: density 1% low and 5% (45 cases); Young's modulus 18% low and 21% (29 cases); index 1% high and 3% (34 cases); dielectric constant κ 3% low and 37% (76 cases); Tauc gap 13% low and 23% (31 cases, and 1 with no value). Over amorphous materials of all sorts, they were 1% high and 2% for 50 bond lengths, and 1% high and 13% for 53 coordination numbers. No formation energy or thermal conductivity was compared.", "properties": {"density": {"bar": "met", "least_change_taken_as_resolved": "12%"}, "Young's modulus": {"bar": "missed, with an error in a change of 21% (23% among films), against a bar of 11% and 64% for predicting no change", "least_change_taken_as_resolved": "26%"}, "refractive index": {"bar": "missed, with an error in a change of 4.1% among films, against a bar of 3.5% and 19% for predicting no change", "least_change_taken_as_resolved": "7%"}, "dielectric constant κ": {"bar": "missed, with an error in a change of 37% (45% among films), against a bar of 15% and 90% for predicting no change", "least_change_taken_as_resolved": "57%"}, "Tauc gap": {"bar": "missed, with an error in a change of 23%, against a bar of 9% and 39% for predicting no change", "least_change_taken_as_resolved": "26%"}, "mean bond length": {"bar": "missed, with an error in a change of 2.7% among films, against a bar of 2% and 22% for predicting no change", "least_change_taken_as_resolved": "4%"}, "mean coordination number": {"bar": "missed, with an error in a change of 13% (15% among films), against a bar of 10% and 69% for predicting no change", "least_change_taken_as_resolved": "17%"}}}, "atoms_in_the_cell": {"Al": 11, "B": 23, "Ca": 9, "O": 60}, "density_g_per_cm3": 2.682, "youngs_modulus_gpa": 82.116, "mean_coordination": 4.233, "mean_bond_length_angstrom": 1.835, "formation_energy_ev_per_atom": -2.923, "static_dielectric_constant": 7.257, "refractive_index": 1.623, "tauc_gap_ev": 6.705, "bulk_modulus_gpa": 69.67, "shear_modulus_gpa": 31.497, "electronic_dielectric_constant": 2.598, "hse06_gap_between_levels_at_gamma_ev": 5.6, "failures": [], "structure_from_the_learned_potential": {"cubic_cell_side_angstrom": 10.528, "positions_angstrom": {"Al": [[1.308, 0.779, 10.517], [3.927, 2.88, 0.684], [8.954, 1.201, 9.713], [6.56, 7.316, 2.502], [8.58, 4.813, 0.196], [0.942, 2.07, 7.344], [1.097, 8.825, 2.845], [4.243, 9.192, 3.301], [5.744, 5.002, 3.517], [2.592, 5.722, 10.145], [7.927, 6.958, 8.495]], "B": [[6.358, 2.573, 0.021], [7.925, 9.69, 8.206], [7.256, 4.737, 7.454], [10.159, 3.983, 2.35], [3.017, 1.766, 5.331], [4.035, 6.947, 8.069], [0.064, 3.51, 4.823], [9.738, 8.627, 4.835], [4.418, 9.171, 8.764], [8.876, 8.599, 2.62], [8.728, 10.239, 6.024], [10.525, 7.45, 7.653], [6.307, 4.93, 9.64], [1.016, 9.756, 8.175], [0.624, 5.861, 5.726], [9.01, 3.396, 8.191], [1.95, 3.255, 9.154], [2.897, 0.43, 1.808], [6.507, 2.382, 2.655], [4.792, 5.803, 0.856], [4.659, 0.125, 5.438], [3.593, 3.56, 3.547], [0.268, 6.132, 1.215]], "Ca": [[6.072, 10.366, 0.978], [9.416, 1.166, 2.647], [10.114, 8.347, 0.091], [3.184, 4.785, 6.637], [4.305, 1.198, 8.158], [2.375, 6.09, 3.085], [7.343, 1.986, 5.431], [2.556, 8.553, 5.908], [6.352, 7.745, 5.971]], "O": [[3.54, 6.258, 1.058], [1.006, 6.195, 10.516], [9.197, 4.319, 9.125], [0.744, 7.309, 2.038], [9.404, 6.21, 0.903], [8.819, 8.141, 3.919], [5.069, 2.477, 9.88], [8.089, 3.63, 7.119], [4.399, 6.868, 6.759], [10.511, 4.861, 5.032], [2.8, 1.456, 0.879], [7.875, 8.254, 1.775], [4.044, 0.188, 2.438], [0.273, 2.592, 5.758], [4.581, 7.808, 8.995], [2.659, 3.871, 10.172], [7.545, 6.0, 7.054], [5.382, 8.513, 2.235], [0.976, 8.426, 7.624], [1.15, 9.822, 9.545], [3.293, 0.403, 5.171], [6.168, 4.499, 8.242], [5.738, 2.454, 1.485], [9.867, 9.451, 2.225], [3.027, 6.111, 8.494], [2.753, 8.357, 3.52], [8.632, 10.011, 9.325], [6.508, 3.429, 3.579], [3.577, 3.738, 2.214], [5.041, 9.431, 4.901], [4.159, 4.617, 4.286], [7.946, 0.076, 7.128], [7.333, 1.559, 10.322], [10.201, 1.202, 0.412], [6.956, 3.9, 10.466], [1.895, 6.19, 5.412], [0.575, 4.935, 2.112], [7.277, 6.038, 9.833], [3.766, 9.584, 7.629], [1.717, 10.244, 1.811], [9.113, 3.684, 1.556], [9.607, 2.14, 8.271], [2.804, 2.297, 6.548], [0.905, 0.246, 7.31], [0.497, 8.842, 4.555], [4.897, 10.079, 9.651], [7.18, 1.259, 2.919], [3.001, 2.492, 4.152], [9.16, 8.913, 6.065], [1.438, 3.814, 8.047], [1.837, 1.865, 9.131], [10.431, 6.487, 6.694], [6.473, 6.484, 4.078], [5.777, 5.78, 1.849], [5.415, 1.047, 6.041], [10.326, 3.125, 3.489], [5.009, 5.232, 10.181], [7.235, 8.526, 8.059], [8.894, 0.495, 4.97], [9.598, 7.428, 8.64]]}}, "structure_relaxed_by_dft": {"cubic_cell_side_angstrom": 10.493, "positions_angstrom": {"Al": [[1.315, 0.779, 0.005], [3.915, 2.886, 0.677], [8.929, 1.212, 9.687], [6.556, 7.274, 2.478], [8.533, 4.808, 0.182], [0.938, 2.064, 7.314], [1.11, 8.795, 2.845], [4.242, 9.143, 3.286], [5.733, 4.971, 3.511], [2.568, 5.715, 10.101], [7.874, 6.966, 8.468]], "B": [[6.324, 2.567, 10.486], [7.891, 9.684, 8.185], [7.21, 4.732, 7.412], [10.109, 3.96, 2.325], [2.992, 1.745, 5.311], [4.049, 6.93, 8.044], [0.06, 3.492, 4.801], [9.709, 8.582, 4.836], [4.42, 9.137, 8.761], [8.85, 8.58, 2.62], [8.71, 10.209, 6.008], [10.485, 7.423, 7.634], [6.252, 4.925, 9.598], [1.029, 9.722, 8.148], [0.641, 5.839, 5.721], [8.981, 3.399, 8.154], [1.925, 3.259, 9.129], [2.911, 0.43, 1.812], [6.477, 2.351, 2.629], [4.749, 5.792, 0.862], [4.641, 0.115, 5.423], [3.581, 3.537, 3.541], [0.254, 6.115, 1.213]], "Ca": [[6.098, 10.301, 0.985], [9.395, 1.147, 2.643], [10.101, 8.324, 0.094], [3.229, 4.766, 6.634], [4.274, 1.186, 8.136], [2.351, 6.051, 3.097], [7.32, 1.972, 5.408], [2.563, 8.502, 5.902], [6.377, 7.737, 5.914]], "O": [[3.5, 6.257, 1.062], [0.978, 6.194, 10.463], [9.164, 4.329, 9.082], [0.742, 7.278, 2.043], [9.343, 6.2, 0.915], [8.783, 8.102, 3.915], [5.034, 2.487, 9.817], [8.041, 3.616, 7.091], [4.428, 6.854, 6.736], [0.021, 4.848, 4.992], [2.808, 1.453, 0.878], [7.847, 8.262, 1.762], [4.057, 0.186, 2.445], [0.256, 2.572, 5.737], [4.594, 7.775, 8.99], [2.629, 3.873, 10.154], [7.523, 5.994, 7.027], [5.361, 8.453, 2.214], [0.982, 8.388, 7.607], [1.17, 9.791, 9.52], [3.268, 0.379, 5.163], [6.102, 4.507, 8.184], [5.701, 2.441, 1.464], [9.856, 9.419, 2.235], [3.019, 6.106, 8.455], [2.754, 8.311, 3.516], [8.605, 9.986, 9.306], [6.485, 3.391, 3.566], [3.567, 3.745, 2.211], [5.039, 9.389, 4.88], [4.161, 4.578, 4.303], [7.933, 0.109, 7.106], [7.302, 1.557, 10.26], [10.172, 1.206, 0.421], [6.92, 3.893, 10.408], [1.918, 6.171, 5.428], [0.573, 4.904, 2.087], [7.222, 6.035, 9.793], [3.747, 9.54, 7.626], [1.725, 10.209, 1.815], [9.06, 3.67, 1.529], [9.584, 2.141, 8.245], [2.787, 2.288, 6.526], [0.905, 0.241, 7.276], [0.504, 8.792, 4.555], [4.903, 10.053, 9.637], [7.156, 1.223, 2.875], [2.979, 2.464, 4.127], [9.128, 8.878, 6.064], [1.428, 3.817, 8.014], [1.814, 1.865, 9.104], [10.386, 6.453, 6.681], [6.48, 6.447, 4.056], [5.744, 5.749, 1.846], [5.393, 1.046, 6.02], [10.264, 3.108, 3.468], [4.955, 5.207, 10.152], [7.185, 8.529, 8.027], [8.871, 0.477, 4.931], [9.545, 7.422, 8.614]]}}, "run_times": ["melt and quench on the learned potential PET-MAD-S 1.6 (with VASP's single points, to correct its pressure), 6 runs (101 to 103 atoms): 5,490 to 7,942 s each on 4 vCPUs (AMD EPYC).", "r²SCAN+rVV10 relaxation in VASP, 6 runs (101 to 103 atoms): 253 to 1,242 s each on 16 vCPUs (AMD EPYC, Intel Xeon).", "r²SCAN response to a field in VASP, 4 runs (101 to 103 atoms): 1,097 to 1,628 s each on 16 vCPUs (AMD EPYC, Intel Xeon).", "r²SCAN+rVV10 force constants in VASP, 4 runs (101 to 103 atoms): 676 to 762 s each on 16 vCPUs (AMD EPYC, Intel Xeon).", "r²SCAN+rVV10 elastic constants in VASP, 5 runs (101 to 103 atoms): 796 to 1,305 s each on 16 vCPUs (AMD EPYC, Intel Xeon).", "HSE06 levels in VASP, 4 runs (101 to 103 atoms): 140 to 262 s each on 16 vCPUs (AMD EPYC).", "r²SCAN optical spectrum in VASP, 4 runs (101 to 103 atoms): 348 to 494 s each on 16 vCPUs (AMD EPYC, Intel Xeon).", "r²SCAN+rVV10 elastic constants in VASP, with no result: 914 s on 16 vCPUs (AMD EPYC)."]}